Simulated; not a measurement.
{"formula": "La3Ni2Rh2As4", "space_group": "P-3m1", "property": "orbital make-up of the electronic states", "method": {"name": "r²SCAN, with Löwdin's projections of the states", "program": "our DFT code", "known_error": "In our tests on 61 crystals, our DFT code and VASP agreed within 0.05 eV on a centre and 1 point on a share nine times in ten, but another choice of orbitals often changes a share by 10 to 60% of itself, and typically moves a centre by 0.1 eV, or by 0.3 for an early metal's d and 0.7 for a metal's p."}, "notes": ["Our DFT code projects the states on free atoms' orbitals, made orthogonal by Löwdin's method, and our own script averages over energy, so counts and shares are approximate.", "A shell's centre is the mean energy of the middle 80% of its filled states, over all its element's atoms, and its marks are the means around their 10% and 90% points. Its count includes its share of the bonds, so a formally empty shell has one too.", "Energies are from the Fermi level, and states are counted down to −12 eV, or −17 for La 5d, As 4s and As 4p. A shell may have gaps between its marks, so its centre is a mean and needn't be a level. Weight in a distant band can pull a mark far out, and the centre too.", "Densities of states are of both spins, and are converged to about 5%, except beside narrow peaks and in dips. Those at the Fermi level are averaged over about 0.1 eV, so beside a steep edge they take in its tail.", "The rest of the states lies in shells that aren't named, such as most elements' outer s, or in no orbital, as between the atoms. Most metals' empty p shells aren't projected on, so their neighbours' counts and shares take in part of that weight.", "The d shell of La is wide enough to take in part of the neighbours' states, so its weight in the filled states and at the Fermi level can be too high.", "The f shell of La is empty in the free atom, so its count is mixed in from other states, and its weight in the filled states and at the Fermi level depends much on the projection."], "values": {"filled_shells": {"La 5d": {"electrons_per_atom": 2.2, "centre_eV": null, "lower_mark_eV": null, "upper_mark_eV": -0.4}, "La 4f": {"electrons_per_atom": 0.2, "centre_eV": -1.72, "lower_mark_eV": -4.9, "upper_mark_eV": -0.3}, "Ni 3d": {"electrons_per_atom": 8.9, "centre_eV": -1.57, "lower_mark_eV": -3.1, "upper_mark_eV": -0.7}, "Rh 4d": {"electrons_per_atom": 8.3, "centre_eV": -2.64, "lower_mark_eV": -4.8, "upper_mark_eV": -0.9}, "As 4s": {"electrons_per_atom": 1.5, "centre_eV": -11.32, "lower_mark_eV": -11.9, "upper_mark_eV": -8.8}, "As 4p": {"electrons_per_atom": 3.7, "centre_eV": -3.57, "lower_mark_eV": -5.1, "upper_mark_eV": -0.9}}, "states_at_the_fermi_level_per_eV_per_atom": 0.46, "mean_states_per_eV_per_atom_in_ranges_from_the_fermi_level": {"−1.5 to 0 eV": 0.99, "−0.3 to 0 eV": 0.66, "0 to 0.3 eV": 0.33, "0 to 1.5 eV": 0.52}, "shares_at_the_fermi_level_percent": {"La 5d": 26, "Rh 4d": 23, "As 4p": 21, "Ni 3d": 19, "La 4f": 4, "As 4s": 1, "the rest": 6}, "states_at_the_fermi_level_per_eV_per_atom_of_its_element": {"La 5d": 0.45, "La 4f": 0.064, "Ni 3d": 0.47, "Rh 4d": 0.57, "As 4s": 0.018, "As 4p": 0.26}}, "structure": {"cell": {"a": 4.126, "c": 15.255}, "sites": [["La", "1a", 0, 0, 0], ["La", "2c", 0, 0, 0.2729], ["Ni", "2d", "1/3", "2/3", 0.1415], ["Rh", "2d", "1/3", "2/3", 0.5605], ["As", "2d", "1/3", "2/3", 0.4007], ["As", "2d", "1/3", "2/3", 0.8651]], "relaxed_in": "r²SCAN", "starting_structure": "a calculated one from the Alexandria database"}, "ground_state": {"method": "r²SCAN", "program": "our DFT code", "energy_above_hull_meV_per_atom": 59, "magnetic_order": "none"}, "notes_on_the_results": {"notes": ["Part of La 5d lies far down, among the s bands, which pull its lower mark down to −8.3 eV, and can pull its centre too, which comes out at −2.55 eV, so neither is given as a value.", "Within 1.5 eV of the Fermi level the density of states, per eV and atom and averaged over about 0.1 eV, is highest (2.31) at the lower end of that range. Within 1.5 eV of the Fermi level it is lowest (0.28) at +0.25 eV."]}, "run_times": {"this_property": ["Our DFT code, r²SCAN single point with density of states (11 atoms, 300 k-points, 1,620-point k-mesh for the density of states): 35 s on 16 vCPUs (AMD EPYC)."]}}